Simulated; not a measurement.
{"formula": "Y2TiO5", "space_group": "Pnma", "property": "phonon spectrum", "method": {"name": "harmonic phonons by finite displacements in r²SCAN", "program": "The DFT code for the forces and phonopy 4.13 for the interpolation, with our own scripts for the force constants and sums", "known_error": "In our tests of r²SCAN on insulators without moments, the highest optical frequency at Γ, without any longitudinal shift, was typically 1.3% from the measured one (91 crystals) and the entropy at 298 K 1.2% (62), with nine in ten within about 6 and 4%, but one soft polar mode was 30% too low."}, "notes": ["The force constants are from frozen waves at 12 distinct wavevectors, on a superlattice that is at least 14 Å across.", "The LO–TO splitting is from Born charges and ε∞ found by perturbation theory with r²SCAN.", "The optical frequencies at Γ are without the shift of the longitudinal modes.", "The sums over the modes are given whether or not the crystal survives to each temperature, and leave out anharmonicity and thermal expansion.", "An instability between the calculated wavevectors could be missed, as could a weak one to a uniform strain.", "The Debye temperature is that of a Debye spectrum with the same mean frequency, and can lie far from the usual one, which rests on the sound waves.", "The dispersion's lines are in the reciprocal axes of the conventional cell, and run from Γ up to the wave that doubles the primitive cell. A point with * is interpolated, which is least sure for the lowest branches, and can make a real mode imaginary. At ζ = 0 the longitudinal modes have their shift for that direction. Only the lowest and the highest modes are listed, and … stands for the rest.", "Wavevectors q are in the reciprocal axes of the conventional cell.", "The remaining notes are on the crystal's structure and ground state.", "In a wide-gap oxide of Ti, V, Nb, Ta, Mo or W, the gap in r²SCAN is typically 0 to 15% below the measured edge of absorption, by our tests."], "structure": {"cell": {"a": 10.34, "b": 3.687, "c": 11.242}, "sites": [["Y", "4c", 0.1158, 0.25, 0.2232], ["Y", "4c", 0.1363, 0.25, 0.5563], ["Ti", "4c", 0.1735, 0.25, 0.8809], ["O", "4c", 0.0063, 0.25, 0.846], ["O", "4c", 0.2248, 0.25, 0.0429], ["O", "4c", 0.256, 0.25, 0.7299], ["O", "4c", 0.2653, 0.25, 0.3836], ["O", "4c", 0.4944, 0.25, 0.1052]], "relaxed_in": "r²SCAN", "starting_structure": "a calculated one from the Materials Project"}, "values": {"has_imaginary_modes": false, "highest_frequency_cm-1": 884, "optical_frequencies_at_gamma_cm-1": [87, 96, 97, 104, 108, 109, 111, 131, 135, 138, 140, 140, 141, 144, 144, 159, 165, 171, 174, 179, 188, 188, 193, 202, 205, 224, 227, 231, 239, 244, 246, 252, 254, 256, 266, 266, 268, 270, 278, 290, 295, 302, 302, 304, 314, 316, 318, 320, 326, 330, 337, 343, 358, 359, 370, 377, 383, 384, 392, 394, 395, 401, 432, 435, 452, 458, 458, 470, 470, 477, 478, 486, 495, 508, 516, 519, 548, 567, 567, 608, 608, 614, 615, 623, 670, 672, 698, 717, 717, 798, 825, 837, 861], "highest_longitudinal_frequency_at_gamma_cm-1": 884, "frequencies_at_zone_boundary_cm-1": {"q = (0, 0, 1/2)": [51, 51, 64, 64, 91, 91, 112, 112, 117, 117, 126, 126, 134, 134, 143, 143, 144, 144, 160, 160, 169, 169, 190, 190, 191, 191, 203, 203, 219, 219, 239, 239, 241, 241, 248, 248, 261, 261, 267, 267, 282, 282, 292, 292, 303, 303, 314, 314, 319, 319, 326, 326, 350, 350, 354, 354, 364, 364, 375, 375, 386, 386, 399, 399, 424, 424, 454, 454, 455, 455, 456, 456, 479, 479, 503, 503, 519, 519, 534, 534, 603, 603, 612, 612, 612, 612, 669, 669, 703, 703, 730, 730, 807, 807, 857, 857], "q = (1/2, 0, 0)": [55, 55, 61, 61, 95, 95, 106, 106, 112, 112, 116, 116, 125, 125, 151, 151, 152, 152, 172, 172, 178, 178, 183, 183, 189, 189, 194, 194, 215, 215, 238, 238, 245, 245, 259, 259, 267, 267, 269, 269, 274, 274, 298, 298, 307, 307, 312, 312, 319, 319, 320, 320, 345, 345, 351, 351, 365, 365, 374, 374, 392, 392, 397, 397, 434, 434, 446, 446, 463, 463, 470, 470, 481, 481, 498, 498, 513, 513, 535, 535, 567, 567, 608, 608, 614, 614, 670, 670, 686, 686, 712, 712, 821, 821, 876, 876], "q = (1/2, 0, 1/2)": [66, 66, 80, 80, 84, 84, 94, 94, 116, 116, 135, 135, 137, 137, 143, 143, 150, 150, 160, 160, 178, 178, 183, 183, 186, 186, 193, 193, 216, 216, 229, 229, 252, 252, 254, 254, 268, 268, 270, 270, 274, 274, 305, 305, 306, 306, 310, 310, 314, 314, 320, 320, 337, 337, 357, 357, 360, 360, 369, 369, 392, 392, 416, 416, 432, 432, 453, 453, 454, 454, 454, 454, 477, 477, 500, 500, 513, 513, 537, 537, 607, 607, 612, 612, 612, 612, 655, 655, 697, 697, 704, 704, 821, 821, 870, 870], "q = (0, 1/2, 0)": [121, 121, 134, 134, 140, 140, 149, 149, 154, 154, 156, 156, 158, 158, 160, 160, 176, 176, 197, 197, 206, 206, 209, 209, 233, 233, 234, 234, 242, 242, 246, 246, 254, 254, 262, 262, 281, 281, 282, 282, 298, 298, 312, 312, 321, 321, 324, 324, 338, 338, 349, 349, 356, 356, 367, 367, 372, 372, 375, 375, 406, 406, 409, 409, 425, 425, 434, 434, 440, 440, 443, 443, 488, 488, 500, 500, 543, 543, 544, 544, 556, 556, 574, 574, 630, 630, 632, 632, 725, 725, 741, 741, 803, 803, 807, 807], "q = (0, 1/2, 1/2)": [122, 122, 138, 138, 142, 142, 143, 143, 156, 156, 157, 157, 160, 160, 170, 170, 179, 179, 183, 183, 206, 206, 212, 212, 229, 229, 237, 237, 244, 244, 248, 248, 250, 250, 268, 268, 272, 272, 279, 279, 303, 303, 309, 309, 320, 320, 322, 322, 333, 333, 338, 338, 366, 366, 370, 370, 376, 376, 385, 385, 392, 392, 416, 416, 425, 425, 430, 430, 444, 444, 451, 451, 498, 498, 507, 507, 509, 509, 514, 514, 583, 583, 589, 589, 624, 624, 632, 632, 725, 725, 741, 741, 803, 803, 807, 807], "q = (1/2, 1/2, 1/2)": [130, 130, 130, 130, 146, 146, 146, 146, 152, 152, 152, 152, 164, 164, 164, 164, 184, 184, 184, 184, 211, 211, 211, 211, 227, 227, 227, 227, 242, 242, 242, 242, 267, 267, 267, 267, 274, 274, 274, 274, 307, 307, 307, 307, 328, 328, 328, 328, 340, 340, 340, 340, 353, 353, 353, 353, 382, 382, 382, 382, 402, 402, 402, 402, 430, 430, 430, 430, 449, 449, 449, 449, 504, 504, 504, 504, 511, 511, 511, 511, 585, 585, 585, 585, 628, 628, 628, 628, 733, 733, 733, 733, 805, 805, 805, 805], "q = (1/2, 1/2, 0)": [130, 130, 130, 130, 143, 143, 143, 143, 151, 151, 151, 151, 163, 163, 163, 163, 181, 181, 181, 181, 212, 212, 212, 212, 226, 226, 226, 226, 246, 246, 246, 246, 268, 268, 268, 268, 275, 275, 275, 275, 309, 309, 309, 309, 331, 331, 331, 331, 338, 338, 338, 338, 354, 354, 354, 354, 376, 376, 376, 376, 403, 403, 403, 403, 429, 429, 429, 429, 444, 444, 444, 444, 495, 495, 495, 495, 544, 544, 544, 544, 564, 564, 564, 564, 631, 631, 631, 631, 733, 733, 733, 733, 805, 805, 805, 805]}, "dispersion_cm-1": {"(ζ, 0, 0)": {"ζ = 0": [0, 0, 0, 87, 96, 97, 104, 108, 109, 111, 131, 135, 138, 140, 141, 142, 144, "…", 722, 798, 837, 861, 884], "ζ = 1/4*": [28, 31, 53, 81, 88, 95, 96, 109, 110, 114, 118, 130, 131, 137, 142, "…", 718, 807, 832, 867, 882], "ζ = 1/2": [55, 55, 61, 61, 95, 95, 106, 106, 112, 112, 116, 116, 125, 125, 151, 151, 152, 152, 172, 172, 178, 178, 183, 183, 189, 189, 194, 194, 215, 215, "…", 670, 670, 686, 686, 712, 712, 821, 821, 876, 876]}, "(0, ζ, 0)": {"ζ = 0": [0, 0, 0, 87, 96, 97, 104, 108, 109, 111, 131, 135, 138, 140, 141, 141, 144, "…", 727, 798, 825, 837, 861], "ζ = 1/4": [88, 94, 109, 118, 119, 123, 125, 128, 131, 139, 142, 145, 149, 150, 151, "…", 746, 808, 812, 816, 828], "ζ = 1/2": [121, 121, 134, 134, 140, 140, 149, 149, 154, 154, 156, 156, 158, 158, 160, 160, 176, 176, 197, 197, 206, 206, 209, 209, 233, 233, 234, 234, 242, 242, "…", 632, 632, 725, 725, 741, 741, 803, 803, 807, 807]}, "(0, 0, ζ)": {"ζ = 0": [0, 0, 0, 87, 96, 97, 104, 108, 109, 112, 131, 135, 138, 140, 141, 141, 145, "…", 734, 798, 825, 837, 868], "ζ = 1/4*": [26, 34, 52, 75, 89, 98, 100, 108, 119, 120, 128, 132, 139, 139, 140, "…", 733, 801, 817, 846, 865], "ζ = 1/2": [51, 51, 64, 64, 91, 91, 112, 112, 117, 117, 126, 126, 134, 134, 143, 143, 145, 145, 160, 160, 169, 169, 190, 190, 191, 191, 203, 203, 219, 219, "…", 669, 669, 703, 703, 730, 730, 807, 807, 857, 857]}}, "density_of_states": {"bin_width_cm-1": 50, "percent_of_modes": [0, 2, 10, 11, 11, 10, 11, 10, 7, 5, 6, 4, 3, 1, 4, 0, 4, 0]}, "mean_frequency_cm-1": 359, "mean_frequency_by_element_cm-1": {"Y": 186, "Ti": 371, "O": 425}, "debye_temperature_of_the_mean_frequency_K": 688, "widest_gap_cm-1": 49, "branch_groups": [{"branches": 92, "range_cm-1": [0, 749], "kinetic_energy_percent": {"O": 62, "Y": 26, "Ti": 12}}, {"branches": 4, "range_cm-1": [798, 884], "kinetic_energy_percent": {"O": 85, "Ti": 14}}], "zero_point_energy_meV_per_atom": 66.7, "vibrational_free_energy_meV_per_atom": {"50 K": 67, "100 K": 65, "200 K": 58, "298 K": 42, "600 K": -41, "1000 K": -207}, "vibrational_entropy_J_per_K_mol_atoms": {"50 K": 0.8, "100 K": 3.8, "200 K": 11.6, "298 K": 18.5, "600 K": 33.5, "1000 K": 45.6}, "isochoric_heat_capacity_J_per_K_mol_atoms": {"50 K": 2.1, "100 K": 7.3, "200 K": 15.2, "298 K": 19.2, "600 K": 23.1, "1000 K": 24.3}, "isochoric_specific_heat_at_298_K_J_per_g_K": 0.501, "mean_on_site_force_constant_N_per_m": {"Y": 216, "Ti": 496, "O": 200}, "rms_displacement_along_one_axis_at_298_K_Å": {"Y": 0.064, "Ti": 0.059, "O": 0.078}, "rms_displacement_along_one_axis_at_0_K_Å": {"Y": 0.035, "Ti": 0.036, "O": 0.055}, "rms_displacement_by_axis_at_298_K_Å": {"Y": {"a": 0.066, "b": 0.061, "c": 0.065}, "Ti": {"a": 0.058, "b": 0.06, "c": 0.059}, "O": {"a": 0.08, "b": 0.074, "c": 0.081}}}, "ground_state": {"method": "r²SCAN", "program": "dft", "energy_above_hull_meV_per_atom": 0, "magnetic_order": "none"}, "notes_on_the_results": {"notes": ["The zone's boundary is listed only where a wave doubles the cell. The softest mode there has 58% of its kinetic energy on Y, 26% on O and 16% on Ti, and moves the atoms mostly along a."]}, "run_times": {"this_property": ["r²SCAN single point (32 atoms, 32 k-points): 30 s on 4 vCPUs (AMD EPYC).", "r²SCAN single point, 177 runs: from 12 s (32 atoms, 32 k-points) to 2.0 min (128 atoms, 8 k-points) on 16 vCPUs, summing to 1.9 h.", "r²SCAN DFPT permittivity and Born charges with their ground state (32 atoms, 24 k-points, further k-points of its own for the field's response): 17 s on 16 vCPUs (AMD EPYC).", "phonopy, phonon spectrum and thermal properties from given force constants (32 atoms): 8 s on 4 vCPUs (AMD EPYC).", "phonopy, phonon density of states from given force constants (32 atoms): 5 s on 4 vCPUs (AMD EPYC).", "phonopy, phonon dispersion from given force constants (32 atoms): 3 s on 4 vCPUs (AMD EPYC).", "Together these used 31 vCPU-hours."]}}